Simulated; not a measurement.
{"formula": "LaInGe2", "space_group": "P4_2mc", "property": "electric field gradients and quadrupole couplings", "method": {"name": "r²SCAN", "program": "dft", "known_error": "In our tests on 74 crystals, 83 quadrupole couplings of various elements lay typically 10% from the measured ones, and within 25% four times in five, though small ones can be far off."}, "notes": ["The gradients are for atoms at rest. Vzz is the tensor's principal value of largest size. A coupling is the size of eQVzz/h, for the isotope's tabulated quadrupole moment Q (Stone, IAEA, INDC(NDS)-0833, 2021). A site's number counts its element's sites in the structure's order.", "Spin–orbit coupling is left out, which can move the gradients at and beside In. In our tests it moved some heavy elements' by next to nothing, and Bi's in Bi₂Se₃ by over half."], "caution": "Some of these results are doubtful; see the notes after them.", "values": {"sites": {"La": {"Vzz_1e21_V_per_m2": -2.9, "asymmetry": 0.74, "isotope": "139La", "quadrupole_coupling_size_MHz": 14.4, "highest_NQR_line_MHz": 2.91}, "In": {"Vzz_1e21_V_per_m2": -10.6, "asymmetry": 0.38, "Vzz_axis": "along c", "isotope": "115In", "quadrupole_coupling_size_MHz": 197, "highest_NQR_line_MHz": 32.5}, "Ge1": {"Vzz_1e21_V_per_m2": -7.51, "asymmetry": 0.12, "isotope": "73Ge", "quadrupole_coupling_size_MHz": 35.6, "highest_NQR_line_MHz": 5.93}, "Ge2": {"Vzz_1e21_V_per_m2": 10.1, "asymmetry": 0.02, "isotope": "73Ge", "quadrupole_coupling_size_MHz": 47.8, "highest_NQR_line_MHz": 7.96}}}, "structure": {"cell": {"a": 4.293, "c": 10.624}, "sites": [["La", "2a", 0, 0, 0], ["In", "2c", 0, 0.5, 0.2316], ["Ge", "2b", 0.5, 0.5, 0.4148], ["Ge", "2c", 0, 0.5, 0.7482]], "relaxed_in": "r²SCAN", "starting_structure": "a calculated one from the Alexandria database"}, "ground_state": {"method": "r²SCAN", "program": "dft", "energy_above_hull_meV_per_atom": 74, "magnetic_order": "none"}, "notes_on_the_results": {"notes": ["By Löwdin's projections, In's p orbital along the axis of Vzz holds 0.71 electrons, and the two across it 0.55 each on average. These counts move charge from anions to cations, so they compare only between sites with like neighbours, and to about 0.03 electron. In our tests an imbalance of under 0.2 electron followed the gradient poorly.", "At La, Ge1 and Ge2, a coarser mesh of k-points may change the gradient by up to a quarter, or by 0.04 × 10²¹ V/m² where it is small."]}, "run_times": {"this_property": ["r²SCAN single point with electric field gradients (8 atoms, 1,960 k-points): 28 s on 16 vCPUs (Intel Xeon).", "r²SCAN single point with electric field gradients (8 atoms, 968 k-points): 71 s on 4 vCPUs (Intel Xeon).", "r²SCAN single point (8 atoms, 432 k-points): 46 s on 4 vCPUs (Intel Xeon).", "Together these used 15 vCPU-minutes."]}}